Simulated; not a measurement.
{"material": "GaN with Be on 8.33% of the cation sites and O on 8.33% of the anion sites, stress-free", "series": ["Wurtzites with 4 Be on cation sites and 4 O on anion sites, in a cell of 48 formula units, stress-free: the host changes", "GaN with 4 X on cation sites and 4 O on anion sites, in a cell of 48 formula units, stress-free: the element X changes", "GaN with n Be on cation sites and n O on anion sites, in a cell of 48 formula units, stress-free: the number n changes"], "method": "Plane-wave PAW DFT in our DFT code, with static nuclei, in a neutral periodic cell of 48 formula units, Ga44Be4N44O4. Structures were searched with the learned potential PET-MAD, which also proposed the steps, and relaxed on r²SCAN+rVV10's forces at the k-point (¼, ¼, ¼). Values in r²SCAN, PBEsol and LDA are each relaxed again in that functional, on its own lattice, and HSE06's are single points on the r²SCAN+rVV10 structures. Energies, gaps and charges are taken on four k-points that include Γ, after a search for lower electronic states, which also tries spin in the main method, and in the others if the gap is narrow. A gap is between the last filled and the first empty level there, a defect's included. The smooth cutoff is centred at 570 eV, or 510 eV in HSE06. The cell's size and c/a are free, and it keeps its hexagonal or cubic shape. The cations are in one fixed quasi-random arrangement. Coordinations are Hoppe's effective ones, with their weighted bond lengths. PET-MAD tried each compensating vacancy or guest anion on each site in turn, separately in each stress-free phase. The layered structure is the wurtzite's own cell, relaxed with each column's mean buckling held at zero, so it needn't be a minimum. Rock salt and zinc blende have a quasi-random arrangement of their own. Two cells' levels are lined up by the mean electrostatic potential at their N atoms. There is no vibrational, surface or interface energy.", "known_errors": ["The checks against measurements give mean differences, for r²SCAN+rVV10 unless another method is named. Our marks were set beforehand. A value's is in brackets, and changes between compositions or stresses have to be within 50% of their size, with 80% going the right way.", "The lattice constant a, against AlScN and GaScN films: 0.8% off on 13 values (mark 1%); the changes are 31% off; 9 of 9 go the right way. This met our marks.", "The ratio c/a, against AlScN, AlBN, GaScN and ZnMgO films: 0.9% off on 20 values (mark 1.5%); the changes are 33% off; 12 of 12 go the right way. This met our marks.", "The HSE06 gap, against AlScN, AlBN, AlYN and ZnMgO films: 12% off on 13 values (mark 10%); the changes are 39% off; 7 of 8 go the right way. This missed our marks.", "The dopant's share past which rock salt is lower than wurtzite, against where it first appears in films: 33% off on 4 values (mark 25%). This missed our marks. It's 49% against 35 to 40% in AlScN, 37% against 58% in ZnMgO, and 19% against 30% in AlCrN.", "Other dopants weren't checked, nor the effects of vacancies or strain.", "VASP's r²SCAN+rVV10 differs by 1% on 7 energies (of 339 meV per formula unit on average).", "In undoped crystals, on 33 energies (of 350 meV per formula unit on average), the differences from the RPA are 3% for r²SCAN+rVV10, 5% for r²SCAN, 9% for PBEsol, 6% for LDA and 4% for HSE06.", "A doped cell's stress-free phases are searched twice, the second time harder. So a lower form may remain.", "Another quasi-random arrangement of the dopants changed 36 energies between phases by 5% on average, and 27 meV per formula unit at most."], "energy_over_the_wurtzite_phase_meV_per_formula_unit": {"layered hexagonal (held flat)": {"r²SCAN+rVV10": 436.9, "r²SCAN": 440.5, "PBEsol": 416.5, "LDA": 433.6, "HSE06": 436.9, "methods_agree_on_the_sign": "yes"}, "rock salt": {"r²SCAN+rVV10": 833.0, "r²SCAN": 880.9, "PBEsol": 802.4, "LDA": 820.5, "HSE06": 888.0, "methods_agree_on_the_sign": "yes"}, "zinc blende": {"r²SCAN+rVV10": 7.2, "r²SCAN": 7.9, "PBEsol": 5.4, "LDA": 4.1, "HSE06": 12.7, "methods_agree_on_the_sign": "yes"}}, "lowest_of_these": {"r²SCAN+rVV10": "wurtzite", "r²SCAN": "wurtzite", "PBEsol": "wurtzite", "LDA": "wurtzite", "HSE06": "wurtzite"}, "changes": {"from": "GaN, stress-free", "the layered hexagonal (held flat) phase's energy over the wurtzite phase's, in meV per formula unit": {"r²SCAN+rVV10": -53.3, "r²SCAN": -54.9, "PBEsol": -51.6, "LDA": -53.4, "HSE06": -52.8, "methods_agree_on_the_sign": "yes"}, "the rock salt phase's energy over the wurtzite phase's, in meV per formula unit": {"r²SCAN+rVV10": -58.3, "r²SCAN": -66.2, "PBEsol": -58.1, "LDA": -60.1, "HSE06": -67.1, "methods_agree_on_the_sign": "yes"}, "the zinc blende phase's energy over the wurtzite phase's, in meV per formula unit": {"r²SCAN+rVV10": -6.5, "r²SCAN": -6.1, "PBEsol": -6.2, "LDA": -6.7, "HSE06": -6.2, "methods_agree_on_the_sign": "yes"}, "the wurtzite phase's gap, in eV": {"r²SCAN+rVV10": 0.11, "r²SCAN": 0.13, "PBEsol": 0.07, "LDA": 0.04, "HSE06": 0.11, "methods_agree_on_the_sign": "yes"}, "the wurtzite phase's last filled and first empty levels, in eV": {"HSE06": [-0.15, -0.04]}}, "phases": {"wurtzite": {"search": "PET-MAD relaxed 251 starts, of which 251 kept this phase, and r²SCAN+rVV10 refined 18.", "r²SCAN+rVV10": {"a_A": 3.152, "c_A": 5.121, "c_over_a": 1.625, "mean_u": 0.376, "least_and_most_buckling_of_a_column_A": [0.6, 0.73], "volume_per_cation_site_A3": 22.03, "by_element": {"Ga": {"coordination": 4.0, "bond_A": 1.937, "bader_charge_e": 1.68}, "Be": {"coordination": 3.4, "bond_A": 1.756, "bader_charge_e": 1.74}, "N": {"coordination": 3.9, "bond_A": 1.916, "bader_charge_e": -1.71}, "O": {"coordination": 3.7, "bond_A": 1.958, "bader_charge_e": -1.41}}}, "r²SCAN": {"a_A": 3.161, "c_A": 5.131}, "PBEsol": {"a_A": 3.155, "c_A": 5.132}, "LDA": {"a_A": 3.125, "c_A": 5.088}, "gap_eV": {"r²SCAN+rVV10": 2.48, "r²SCAN": 2.49, "PBEsol": 1.96, "LDA": 2.17, "HSE06": 3.37}, "lowest_sites_found": [{"what": "O", "bonded_sites": ["Be", "Ga", "Ga", "Ga"], "nearest_dopant_A": 1.9}, {"what": "O", "bonded_sites": ["Be", "Ga", "Ga", "Ga"], "nearest_dopant_A": 1.9}, {"what": "O", "bonded_sites": ["Be", "Be", "Ga", "Ga"], "nearest_dopant_A": 1.9}, {"what": "O", "bonded_sites": ["Be", "Ga", "Ga", "Ga"], "nearest_dopant_A": 1.9}]}, "layered hexagonal (held flat)": {"r²SCAN+rVV10": {"a_A": 3.256, "c_A": 4.748, "c_over_a": 1.459, "mean_u": 0.5, "least_and_most_buckling_of_a_column_A": [0.0, 0.0], "volume_per_cation_site_A3": 21.79, "by_element": {"Ga": {"coordination": 3.6, "bond_A": 1.929, "bader_charge_e": 1.71}, "Be": {"coordination": 3.0, "bond_A": 1.695, "bader_charge_e": 1.75}, "N": {"coordination": 3.4, "bond_A": 1.904, "bader_charge_e": -1.74}, "O": {"coordination": 2.4, "bond_A": 1.793, "bader_charge_e": -1.47}}}, "r²SCAN": {"a_A": 3.255, "c_A": 4.799}, "PBEsol": {"a_A": 3.263, "c_A": 4.76}, "LDA": {"a_A": 3.235, "c_A": 4.706}, "gap_eV": {"r²SCAN+rVV10": 2.03, "r²SCAN": 2.01, "PBEsol": 1.54, "LDA": 1.79, "HSE06": 2.87}, "last_filled_and_first_empty_levels'_shifts_from_the_wurtzite_phase_eV": {"HSE06": [0.45, -0.05]}}, "rock salt": {"search": "PET-MAD relaxed 251 starts, of which 246 kept this phase, and r²SCAN+rVV10 refined 18.", "r²SCAN+rVV10": {"a_A": 4.201, "volume_per_cation_site_A3": 18.53, "by_element": {"Ga": {"coordination": 5.9, "bond_A": 2.093, "bader_charge_e": 1.77}, "Be": {"coordination": 3.0, "bond_A": 1.715, "bader_charge_e": 1.73}, "N": {"coordination": 5.4, "bond_A": 2.054, "bader_charge_e": -1.81}, "O": {"coordination": 4.4, "bond_A": 2.06, "bader_charge_e": -1.38}}}, "r²SCAN": {"a_A": 4.212}, "PBEsol": {"a_A": 4.212}, "LDA": {"a_A": 4.173}, "gap_eV": {"r²SCAN+rVV10": 1.44, "r²SCAN": 1.43, "PBEsol": 0.84, "LDA": 0.87, "HSE06": 2.21}, "last_filled_and_first_empty_levels'_shifts_from_the_wurtzite_phase_eV": {"HSE06": [0.25, -0.91]}, "lowest_sites_found": [{"what": "O", "bonded_sites": ["Be", "Ga", "Ga", "Ga", "Ga", "Ga"], "nearest_dopant_A": 2.1}, {"what": "O", "bonded_sites": ["Be", "Be", "Ga", "Ga", "Ga", "Ga"], "nearest_dopant_A": 2.1}, {"what": "O", "bonded_sites": ["Be", "Be", "Ga", "Ga", "Ga", "Ga"], "nearest_dopant_A": 2.1}, {"what": "O", "bonded_sites": ["Be", "Ga", "Ga", "Ga", "Ga", "Ga"], "nearest_dopant_A": 2.1}]}, "zinc blende": {"search": "PET-MAD relaxed 251 starts, of which 251 kept this phase, and r²SCAN+rVV10 refined 18.", "r²SCAN+rVV10": {"a_A": 4.448, "volume_per_cation_site_A3": 22.0, "by_element": {"Ga": {"coordination": 4.0, "bond_A": 1.937, "bader_charge_e": 1.66}, "Be": {"coordination": 3.5, "bond_A": 1.758, "bader_charge_e": 1.74}, "N": {"coordination": 3.9, "bond_A": 1.918, "bader_charge_e": -1.69}, "O": {"coordination": 3.7, "bond_A": 1.93, "bader_charge_e": -1.44}}}, "r²SCAN": {"a_A": 4.458}, "PBEsol": {"a_A": 4.456}, "LDA": {"a_A": 4.414}, "gap_eV": {"r²SCAN+rVV10": 2.31, "r²SCAN": 2.31, "PBEsol": 1.82, "LDA": 2.03, "HSE06": 3.19}, "last_filled_and_first_empty_levels'_shifts_from_the_wurtzite_phase_eV": {"HSE06": [0.02, -0.16]}, "lowest_sites_found": [{"what": "O", "bonded_sites": ["Be", "Ga", "Ga", "Ga"], "nearest_dopant_A": 1.9}, {"what": "O", "bonded_sites": ["Be", "Be", "Ga", "Ga"], "nearest_dopant_A": 1.9}, {"what": "O", "bonded_sites": ["Be", "Be", "Ga", "Ga"], "nearest_dopant_A": 1.9}, {"what": "O", "bonded_sites": ["Be", "Ga", "Ga", "Ga"], "nearest_dopant_A": 1.9}]}}, "r²SCAN+rVV10_structure_of_the_wurtzite_phase": {"cell_A": [[9.455, 0.0, 0.0], [0.0, 10.918, 0.0], [0.0, 0.0, 10.242]], "fractional_positions": {"Ga": "0.0025 0.9997 0.9994; 0.1688 0.2505 0.9997; 0.0002 0.1680 0.2499; 0.1700 0.4172 0.2547; 0.0057 0.9994 0.4996; 0.1710 0.2509 0.4988; 0.0005 0.1670 0.7498; 0.1671 0.4163 0.7454; 0.0017 0.4993 0.9991; 0.1698 0.7504 0.9990; 0.0047 0.6653 0.2504; 0.1716 0.9178 0.2557; 0.0046 0.5003 0.4988; 0.1717 0.7512 0.4991; 0.9988 0.6677 0.7492; 0.1709 0.9187 0.7456; 0.3348 0.0003 0.9996; 0.4996 0.2539 0.9965; 0.3352 0.1648 0.2549; 0.5002 0.4206 0.2474; 0.4939 0.2476 0.5066; 0.3367 0.1682 0.7469; 0.3380 0.4979 0.9944; 0.5016 0.7484 0.0043; 0.3369 0.6634 0.2536; 0.5014 0.9115 0.2479; 0.4980 0.7415 0.4964; 0.3345 0.6656 0.7458; 0.4953 0.9175 0.7454; 0.6653 0.0001 0.9988; 0.8335 0.2509 0.9999; 0.6659 0.1685 0.2494; 0.8295 0.4216 0.2502; 0.6673 0.0026 0.5007; 0.8337 0.2509 0.5005; 0.6636 0.1707 0.7497; 0.8283 0.4180 0.7494; 0.6636 0.5004 0.0018; 0.8324 0.7491 0.9971; 0.8340 0.9190 0.2506; 0.6646 0.5031 0.5027; 0.8289 0.7473 0.4961; 0.6630 0.6624 0.7499; 0.8318 0.9159 0.7490", "Be": "0.3191 0.0083 0.5070; 0.5168 0.4090 0.7544; 0.3237 0.5039 0.5022; 0.6492 0.6574 0.2566", "N": "0.0021 0.9984 0.1894; 0.1687 0.2501 0.1897; 0.0005 0.1676 0.4386; 0.1790 0.4214 0.4440; 0.9991 0.9994 0.6887; 0.1675 0.2506 0.6878; 0.0007 0.1670 0.9393; 0.1687 0.4174 0.9342; 0.0009 0.5002 0.1889; 0.1696 0.7508 0.1892; 0.0002 0.6691 0.4371; 0.1798 0.9214 0.4440; 0.9989 0.5007 0.6882; 0.1669 0.7490 0.6885; 0.0004 0.6675 0.9403; 0.1687 0.9169 0.9362; 0.3376 0.9988 0.1888; 0.4997 0.2530 0.1894; 0.3344 0.1568 0.4434; 0.3341 0.0028 0.6759; 0.5001 0.2632 0.6924; 0.3345 0.1663 0.9373; 0.5024 0.4173 0.9247; 0.3337 0.4992 0.1846; 0.5101 0.7435 0.1951; 0.3326 0.6542 0.4429; 0.4998 0.7494 0.6842; 0.3355 0.6654 0.9349; 0.4999 0.9147 0.9367; 0.6666 0.9990 0.1899; 0.8328 0.2524 0.1892; 0.6629 0.1692 0.4389; 0.8310 0.4182 0.4397; 0.6646 0.0014 0.6877; 0.8334 0.2504 0.6890; 0.6665 0.1667 0.9391; 0.8327 0.4182 0.9394; 0.6643 0.5110 0.1935; 0.6639 0.6650 0.4257; 0.8325 0.9164 0.4378; 0.6538 0.4947 0.6900; 0.8297 0.7482 0.6866; 0.6672 0.6668 0.9389; 0.8335 0.9162 0.9401", "O": "0.4893 0.4201 0.4411; 0.4985 0.9157 0.4395; 0.3312 0.5009 0.6735; 0.8332 0.7494 0.1890"}}, "run_times": ["one phase's search with PET-MAD, and its r²SCAN+rVV10 relaxations in our DFT code, 6 runs (96 atoms): 599 to 3,697 s each on 8 vCPUs (AMD EPYC, Intel Xeon).", "one route's r²SCAN+rVV10 relaxations and elastic bands in our DFT code, with starts and steps from PET-MAD (96 atoms): 429 s on 8 vCPUs (AMD EPYC).", "r²SCAN+rVV10 single points in our DFT code, with a search for lower electronic states and Bader charges (96 atoms): 712 s on 8 vCPUs (AMD EPYC 9755).", "the phases, bands and saddle relaxed again in r²SCAN, in our DFT code, with steps from PET-MAD (96 atoms): 700 s on 8 vCPUs (AMD EPYC).", "r²SCAN single points in our DFT code, with a search for lower electronic states (96 atoms): 174 s on 8 vCPUs (AMD EPYC 9755).", "the phases, bands and saddle relaxed again in PBEsol, in our DFT code, with steps from PET-MAD (96 atoms): 375 s on 8 vCPUs (AMD EPYC).", "PBEsol single points in our DFT code, with a search for lower electronic states (96 atoms): 348 s on 8 vCPUs (Intel Xeon).", "the phases, bands and saddle relaxed again in LDA, in our DFT code, with steps from PET-MAD (96 atoms): 594 s on 8 vCPUs (Intel Xeon).", "LDA single points in our DFT code, with a search for lower electronic states (96 atoms): 162 s on 8 vCPUs (AMD EPYC).", "HSE06 single points in our DFT code, with a search for lower electronic states (96 atoms): 42 s on one H100."]}